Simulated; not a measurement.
{"formula": "Ce2S3", "space_group": "Pnma", "property": "a calculation that gave no result", "of": {"calculation": "magnetocrystalline anisotropy", "settings": {"functional": "r2SCAN", "self-consistent": false}}, "method": {"name": "magnetocrystalline anisotropy, for the crystal as relaxed in r²SCAN", "program": "dft"}, "notes": ["The remaining notes are on the crystal's structure and ground state.", "r²SCAN leaves the 4f electron of trivalent Ce at the Fermi level, which can make an insulator a metal. A partly filled 4f shell has several states in r²SCAN, and a calculation can end in one that is up to 0.1 eV per atom above the lowest.", "r²SCAN can give a metal moments that are too large, or that the real one lacks, and can choose the wrong order."], "caution": "The crystal's structure or ground state is in some doubt; see the notes after the results.", "structure": {"cell": {"a": 7.572, "b": 4.098, "c": 15.665}, "sites": [["Ce", "4c", 0.1375, 0.25, 0.2074], ["Ce", "4c", 0.2631, 0.25, 0.9577], ["S", "4c", 0.0123, 0.25, 0.392], ["S", "4c", 0.1507, 0.25, 0.7803], ["S", "4c", 0.3732, 0.25, 0.5682]], "relaxed_in": "r²SCAN", "starting_structure": "a measured one from the Crystallography Open Database"}, "ground_state": {"method": "r²SCAN", "program": "dft", "energy_above_hull_meV_per_atom": 0, "magnetic_order": "ferromagnetic", "kind_of_order_is_decided_in_this_method": false}, "notes_on_the_results": {"notes": ["The anisotropy is not settled, since the spins' response to spin–orbit coupling could not be solved.", "The remaining notes are on the crystal's structure and ground state.", "Learned potentials relaxed some other structures of this formula and put them higher, and DFT didn't calculate them, so one may still be lower.", "The magnetic order is undecided, since the lowest states are too close to rank with confidence.", "The ground state's bands, in r²SCAN, touch or overlap only slightly, and that functional can close a real gap."]}, "run_times": {"this_calculation": ["r²SCAN single point with force-theorem magnetic anisotropy, stopped by an error (20 atoms, 135 k-points, spin-polarised): 8.4 min on 16 vCPUs (AMD EPYC)."]}}